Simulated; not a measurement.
{"step": "Mo(NH3)Cl3* → MoCl3* + NH3*", "face": "β-Mo₂N(001)", "about": "Part of a network of reactions for the thermal atomic layer deposition of Mo2N on itself. The slab was cut from the crystal at rev-vdW-DF2's lattice (a = 4.244, c = 7.987 Å), and is 10.3 Å thick, with its lowest 67% of atoms held and Mo and N outermost. In rev-vdW-DF2 it had the lowest surface energy of 12 endings with the film's own formula, of 8 low-index faces that aren't polar, each in its smallest cell. In rev-vdW-DF2's tests of this slab with Cl, CO and an adatom, a finer k-mesh than the energies' moved an energy of adsorption by up to 0.03 eV (1.3%), a wider cell (where the site was the same) by 0.01 eV (0.4%), and more held layers by 0.01 eV (0.6%), where the percentages are of those energies' mean size. In rev-vdW-DF2 3.5% of the bulk crystal's phonon modes are imaginary, down to 125i cm⁻¹, so it may distort, though this slab didn't. By that functional's static energies this ending would take up more N wherever the film is stable, so a lone fragment here binds to a face that would probably be partly covered. Vibrations are taken on a rigid slab, so by the reduced mass the stretch of a bond to one of its N, other than H's, can be a quarter or more too low. The film is taken to be this form of the crystal, though it may grow in another, or be amorphous.", "method": "Plane-wave PAW DFT in our DFT code. rev-vdW-DF2 made the structures and vibrations, from starts that learned potentials proposed, and r²SCAN+rVV10, optB88-vdW and RPBE are single points on those structures. optB88-vdW is close kin to rev-vdW-DF2, so their agreement shows little, and RPBE has no dispersion, so it binds large fragments too weakly. A star marks what is adsorbed. Each fragment is alone in its cell on a clean face, where a film that grows is crowded and rough. Energies are electronic, with no zero-point energy unless they say so. The slab is Mo72N36, with its lowest 72 atoms held, in a cell of 1.08 nm² by 27.5 Å, with a dipole correction. Its k-mesh is 2×2 shifted for structures and 3×3 shifted for energies, which are extrapolated from a Gaussian smearing of 0.2 eV. Each energy had a search for lower electronic states. rev-vdW-DF2's also tested for a magnet, and the other methods have spin only where it found one. Wavenumbers are with the slab held still, so by the reduced mass the stretch of a bond to one of its atoms is too low, by up to about half where that atom is much the lighter. Reactants and products are each at their lowest found, and apart, from runs that aren't among those timed here. Atoms count as bonded within 1.22 times the sum of their covalent radii plus 0.1 Å, and hollows of different stacking aren't told apart.", "search": "The learned potential PET-MAD began 18 scans and 40 guesses with the bonds half made, and refined the lowest, which it also tried at 24 other places. Another learned potential climbed from 32 copies of the lowest tops. A second search began from a low pose of Mo(NH3)Cl3* that DFT had relaxed, and DFT also tried pulling that apart. DFT tried 3 of the lowest paths, and a lower one may exist. Moves between sites and conformers are taken to be faster than the step. One calculator jumped between all these structures, which is the likely cause of any warning on its trajectory's energy.", "known_errors": ["Against 15 barriers of small molecules on Ru, Rh, Ir and NiAl, derived from measurements (three are those of functionals that match molecular beams, one of them RPBE), the mean absolute error was 0.41 eV (46% of the mean size) in rev-vdW-DF2, 0.50 (55%) in r²SCAN+rVV10, 0.35 (39%) in optB88-vdW and 0.16 (18%) in RPBE. On average rev-vdW-DF2 put the 7 from the gas 0.56 eV (77%) too low, the 5 splittings on the surface 0.29 eV (31%) too low and the 3 recombinations 0.28 eV (22%) too high. In rev-vdW-DF2, 29 differences between them of over 0.2 eV (0.87 on average) were 58% off, and 86% had the right sign. So rev-vdW-DF2 missed our pass mark (0.2 eV and 25%, with differences under 50% off and 85% right in sign). RPBE met it. Trends between faces are barely tested. No measured case had a halogen, a precursor or a large ligand, or was on Mo or a silicide.", "In all 26 whole reactions that were checked against tabulated enthalpies (of metal halides, carbonyls and RuO₄), all four methods put the way from the gaseous precursor to the film too far uphill, by a mean 1.6 to 1.9 eV a molecule (47% to 57% of the mean size). Their spread doesn't show this error, and how it's shared among the steps is unknown.", "A random 162 steps were searched again on PET-MAD alone, about three times as hard and from another seed. In rev-vdW-DF2 its top was over 0.1 eV lower (about 14% of a typical barrier) in 24, and that much higher in 11. Only 10 of the lower ones were converged saddles that lead to the products, and those were at most 0.5 eV lower.", "As a test of the program alone, VASP made r²SCAN+rVV10 single points on the same structures for 1099 steps of smaller fragments without spin. Its barriers differed from our DFT code's by a mean 0.004 eV (0.6% of their mean size), and by at most 0.03."], "outcome": "The top is a saddle that was converged on DFT's forces, with a negative curvature along its mode. DFT relaxations from its two sides gave the structures before and after it. Those could stop at 0.05 eV/Å, so either may be a shelf and no true minimum.", "top_above_the_reactants_eV": {"rev-vdW-DF2": 0.78, "r²SCAN+rVV10": 0.5, "optB88-vdW": 0.83, "RPBE": 0.91, "range": "0.41 eV, 54% of their mean size (0.33 eV without RPBE)"}, "reaction_energy_eV": {"rev-vdW-DF2": 0.12, "r²SCAN+rVV10": 0.18, "optB88-vdW": 0.12, "RPBE": 0.21, "range": "0.09 eV, 57% of their mean size (0.06 eV without RPBE)", "signs": "agree"}, "rates": {"about": "By transition-state theory, at kT/h over the highest in free energy of the top and the two sides, with no tunnelling, diffusion or count of equivalent paths. Where two fragments meet, a constant is per site, and is to be multiplied by both coverages. The adsorbate's atoms vibrate harmonically on a rigid slab, with imaginary modes and those under 50 cm⁻¹ raised to that, which understates the entropy of what is loosely bound.", "°C": [200, 300, 400], "forward": {"rev-vdW-DF2_zero_point_change_to_the_top_eV": -0.05, "rev-vdW-DF2_prefactor_over_the_top_at_300_°C_per_s": "2.9e+12", "log10_rate_constant_per_s": {"rev-vdW-DF2": [4.7, 6.1, 7.0], "r²SCAN+rVV10": [7.7, 8.5, 9.1], "optB88-vdW": [4.2, 5.6, 6.7], "RPBE": [3.2, 4.9, 6.0], "range": [4.5, 3.6, 3.1], "range_without_RPBE": [3.5, 2.9, 2.4]}}, "backward": {"rev-vdW-DF2_zero_point_change_to_the_top_eV": -0.03, "rev-vdW-DF2_prefactor_over_the_top_at_300_°C_per_s": "9.0e+11", "log10_rate_constant_per_s": {"rev-vdW-DF2": [5.3, 6.5, 7.3], "r²SCAN+rVV10": [9.0, 9.5, 9.9], "optB88-vdW": [4.8, 6.0, 6.9], "RPBE": [4.9, 6.1, 7.0], "range": [4.2, 3.5, 3.0], "range_without_RPBE": [4.2, 3.5, 3.0]}}}, "in_rev-vdW-DF2": {"apart": {"Mo(NH3)Cl3*": "Mo to 4 Mo; Cl to 1 Mo (×3)", "MoCl3*": "Mo to 4 Mo; Cl to 1 Mo (×3)", "NH3*": "N to 1 Mo"}, "along_the_path": {"before": {"eV_against_the_top_on_the_structures_mesh": -0.11, "parting_Mo1–N5_Å": 2.27, "bonded": "Mo to 4 Mo; Cl to 1 Mo (×3)"}, "top": {"eV_against_the_top_on_the_structures_mesh": 0.0, "parting_Mo1–N5_Å": 2.61, "bonded": "Mo to 4 Mo; Cl to 1 Mo (×3); N to 1 Mo"}, "after": {"eV_against_the_top_on_the_structures_mesh": -0.33, "parting_Mo1–N5_Å": 3.1, "bonded": "Mo to 5 Mo; Cl to 1 Mo (×3); N to 1 Mo"}}, "at_the_top": {"bonds_to_the_slab_Å": {"Mo1–Mo(s)": [2.68, 2.86, 2.88, 2.89], "Cl2–Mo(s)": [2.5], "Cl3–Mo(s)": [2.51], "Cl4–Mo(s)": [2.51], "N5–Mo(s)": [2.37]}, "own_bonds_Å": {"Mo1–Cl2": 2.43, "Mo1–Cl3": 2.4, "Mo1–Cl4": 2.4, "Mo1–N5": 2.61, "N5–H6": 1.03, "N5–H7": 1.04, "N5–H8": 1.03}, "bader_charge_e": -0.85, "bader_charges_e": {"Mo1": 0.85, "Cl2": -0.57, "Cl3": -0.59, "Cl4": -0.58, "N5": -1.12, "H6": 0.4, "H7": 0.37, "H8": 0.39}, "work_function_eV": {"clean": 4.15, "with_it": 3.92}, "d_band_centre_of_the_bonded_atoms_when_clean_eV": -0.3, "moment_of_the_cell_μB": 1.38, "largest_move_of_a_slab_atom_Å": 0.12, "wavenumbers_cm-1": "176i 72 80 84 123 135 140 147 180 184 188 191 263 274 290 313 473 626 1169 1552 1557 3077 3320 3400", "structure_Å": "Mo1 0.00 0.00 1.67; Cl2 -1.65 1.68 2.26; Cl3 1.77 1.53 2.22; Cl4 -1.54 -1.75 2.23; N5 1.80 -1.84 2.12; H6 1.10 -2.33 2.69; H7 2.51 -2.55 1.84; H8 2.30 -1.15 2.70; Mo(s) 1.59 1.40 -0.28; Mo(s) -1.42 -1.60 -0.27; Mo(s) -1.38 1.34 -0.19; Mo(s) 1.51 -1.53 -0.21"}}, "doubts": ["Some of these results are doubtful; see the notes after them."], "notes_on_the_results": {"doubts": ["NH3* had the program's warning on its electronic state: density in vacuum.", "The top has a moment in r²SCAN+rVV10 that differs from rev-vdW-DF2's by over 2 μB, so that energy may include the slab's own magnetism."]}, "run_times": ["a search for a fragment's poses with the learned potential PET-MAD (116 atoms): 1,094 s on 16 vCPUs (AMD EPYC).", "a search for a step's saddles with the learned potential PET-MAD, 2 runs (116 atoms): 1,575 to 2,224 s each on 16 vCPUs (AMD EPYC, Intel Xeon).", "rev-vdW-DF2 search for a saddle and its ends in our DFT code, with the learned potential PET-MAD choosing the steps, 4 runs (116 atoms): 1,260 to 3,771 s each on 16 vCPUs (AMD EPYC, Intel Xeon).", "rev-vdW-DF2 relaxation of a slab in our DFT code (108 atoms): 56 s on 16 vCPUs (AMD EPYC).", "rev-vdW-DF2 single point on a slab in our DFT code, with a search for lower electronic states, 2 runs (108 atoms): 31 to 1,487 s each on 16 vCPUs (AMD EPYC, Intel Xeon).", "r²SCAN+rVV10 single point on a slab in our DFT code, with a search for lower electronic states (108 atoms): 227 s on 16 vCPUs (AMD EPYC).", "optB88-vdW single point on a slab in our DFT code, with a search for lower electronic states (108 atoms): 95 s on 16 vCPUs (Intel Xeon).", "RPBE single point on a slab in our DFT code, with a search for lower electronic states (108 atoms): 122 s on 16 vCPUs (Intel Xeon).", "searches for saddles and their ends with a learned potential, and not DFT (116 atoms): 28 s on one shared H100.", "rev-vdW-DF2 single point on a slab in our DFT code, with a search for lower electronic states (116 atoms): 267 s on 32 vCPUs (Intel Xeon).", "r²SCAN+rVV10 single point on a slab in our DFT code, with a search for lower electronic states (116 atoms): 700 s on 32 vCPUs (Intel Xeon).", "optB88-vdW single point on a slab in our DFT code, with a search for lower electronic states (116 atoms): 204 s on 32 vCPUs (AMD EPYC).", "RPBE single point on a slab in our DFT code, with a search for lower electronic states (116 atoms): 248 s on 32 vCPUs (Intel Xeon).", "rev-vdW-DF2 force constants of an adsorbate by finite differences in our DFT code, 2 runs (116 atoms): 907 to 1,029 s each on 16 vCPUs (AMD EPYC)."]}